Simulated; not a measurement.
{"material": "amorphous SiO₂/largely crystalline HfO₂ with an oxide layer of La", "family": "dipole layers between amorphous silica and largely crystalline hafnia", "design": {"dopant": "La", "codopant": null, "share": 50}, "added_cations_1e14_per_cm2": {"La": 7.26}, "method": "Learned potentials made this structure. NEP89 quenched the two films, and PET-MAD relaxed them, and then, with every mass set to 25 u, melted the middle of the stack at 5000 K, held it at 3200 K for 4.5 ps, cooled it to 1400 K in 9 ps and then to 100 K, and relaxed it. r²SCAN at 500 eV (PAW, Γ point, dipole correction) then relaxed it for up to 12 steps, towards 0.12 eV/Å. Atoms tagged 0 stayed where the potentials put them, and those tagged 2 moved as one body. The undoped stacks' and crystalline oxides' values were calculated beforehand in the DFT code, with the same PAW files. A threshold shift is the vacuum step of a blank, which is the same stack with a layer of HfO₂, less this stack's.", "check_against_measurements": "This method missed its check: for six elements, differences between mean shifts were 0.32 V off, where 0.25 was allowed and predicting no change gives 0.44. That supports a large change's direction, and not its size. The other quantities are unchecked.", "limits": "There is no silicon channel, gate metal or fixed charge, and the layer was put at the interface by hand. The potentials have no explicit long-range electrostatics. PET-MAD's energies favour large dipoles more than r²SCAN's do, so it probably exaggerates differences between layers. The slab's free faces can set its gap. The melt's height is fixed by an assumed volume for each oxide, which the added thickness mostly repeats.", "note": "This is one small glass. Its step scatters from glass to glass by 0.6 to 1.2 V, depending on the layer, so only the mean of many is a prediction. A state's shares are as the DFT code divides it among the atoms, and another division would give other shares.", "zero_of_the_shifts": "The blank only adds HfO₂ to HfO₂, which should shift nothing, yet its vacuum step lies 0.26 ± 0.05 V from that of the stack with no layer, for an unknown cause. So the zero of these shifts is unsure by about that much, and those from the blank were mostly more negative than the measured ones.", "threshold_shift_of_all_cells_V": {"mean": -0.573, "standard_error": 0.06, "cells": 127, "mean_from_the_stack_with_no_layer": -0.309}, "r2SCAN": {"vacuum_step_hafnia_less_silica_eV": -0.876, "slab_gap_eV": 4.525, "highest_filled_state_shares": {"Si": 0.0, "O": 0.92, "Hf": 0.02, "La": 0.06}, "lowest_empty_state_shares": {"Si": 0.0, "O": 0.4, "Hf": 0.6, "La": 0.0}, "threshold_shift_V": -0.99, "largest_force_left_eV_per_angstrom": 0.105, "dopants": {"La": {"effective_coordination_number": 5.3, "oxygen_bond_angstrom": 2.422, "share_of_its_oxygens_on_Si": 0.48, "share_of_its_oxygens_on_Hf": 0.48}}, "Si_O_Si_bridges": 42, "oxygens_on_one_Si": 12, "O_O_bonds": 0}, "structure_from_the_learned_potentials": {"cell_angstrom": [10.5, 10.5, 30.0], "elements": "Si O O O O Si O Si O O O O O O O O Si O O O O Si Si O Si Si Si Si O O O O O O O O O Si O O O Si Si O O O Si O Si Si Si Si O O Si O O O O O O O Si Si O O Si Si O Si O O O O O O O Hf O O O O O O Hf Hf Hf Hf Hf Hf Hf O O Hf Hf Hf Hf Hf Hf Hf Hf Hf Hf O O O O O Hf O O O Hf O O Hf O O O O O O O O O O O O O Hf O O Hf O O O O O Hf O O O O O O O O O La O La La O La O O O La La O La O La O", "tags": "00000110011001011111111110001000100000011011111001110100100101001111111022111212111212111222212111111221221221112122111222122212221122221112211211111111111111111111", "positions_angstrom": [[9.438, 1.567, 7.559], [3.667, 6.087, 7.719], [10.252, 8.343, 5.939], [7.912, 2.169, 7.712], [0.241, 3.894, 8.84], [2.865, 10.044, 14.646], [4.767, 5.2, 15.18], [0.986, 3.529, 7.467], [6.335, 0.138, 7.474], [6.582, 5.829, 12.042], [5.382, 0.017, 11.252], [3.45, 8.221, 9.242], [4.907, 9.695, 5.582], [1.56, 2.022, 10.813], [9.073, 8.654, 8.438], [2.438, 2.961, 13.175], [1.962, 5.57, 11.247], [6.066, 9.772, 13.711], [1.607, 6.141, 9.72], [3.953, 0.297, 15.674], [2.672, 6.236, 12.477], [6.182, 6.999, 11.021], [7.684, 9.982, 13.685], [0.299, 5.058, 11.327], [0.184, 5.315, 9.655], [6.342, 1.71, 7.829], [2.511, 9.424, 8.652], [1.383, 8.343, 6.142], [10.412, 0.147, 11.481], [2.467, 2.821, 7.59], [5.47, 8.047, 7.522], [5.261, 2.635, 7.013], [6.956, 2.125, 11.736], [9.355, 0.16, 6.779], [1.267, 4.969, 6.793], [10.402, 2.577, 6.703], [9.43, 6.233, 9.179], [3.481, 10.419, 5.994], [10.253, 1.352, 8.953], [1.76, 10.236, 9.771], [5.296, 6.476, 9.745], [2.72, 5.62, 6.472], [3.811, 1.435, 16.832], [4.304, 2.317, 11.486], [5.884, 1.844, 9.382], [5.249, 8.049, 11.878], [2.726, 2.772, 11.614], [7.583, 8.795, 6.194], [6.082, 9.27, 6.658], [5.652, 1.579, 10.942], [5.016, 9.528, 12.482], [8.951, 7.69, 9.699], [2.229, 6.995, 5.708], [8.291, 9.515, 12.278], [9.071, 9.065, 6.85], [2.196, 9.582, 5.424], [2.88, 4.241, 10.924], [1.453, 8.596, 7.748], [3.56, 4.339, 5.806], [7.467, 7.688, 10.306], [3.37, 10.364, 7.634], [9.981, 8.112, 10.866], [4.518, 7.212, 8.531], [3.714, 2.834, 6.492], [8.225, 9.116, 14.909], [9.036, 3.273, 13.172], [9.896, 9.201, 12.082], [7.618, 2.491, 13.197], [1.467, 0.352, 14.655], [0.663, 0.826, 10.218], [3.586, 9.863, 13.169], [3.457, 1.497, 5.563], [0.298, 9.881, 22.55], [3.803, 2.107, 22.758], [7.523, 6.326, 19.291], [9.084, 0.038, 16.971], [5.515, 8.707, 20.884], [7.302, 0.634, 24.139], [5.583, 3.389, 20.89], [7.297, 9.88, 22.552], [3.823, 3.412, 18.984], [3.847, 6.176, 18.779], [2.051, 3.4, 20.893], [5.549, 7.041, 24.57], [7.192, 4.679, 20.412], [3.801, 0.633, 24.137], [9.075, 1.573, 18.144], [7.297, 10.228, 20.44], [1.979, 7.41, 19.229], [2.05, 8.472, 23.034], [9.05, 3.225, 23.054], [9.048, 4.599, 24.523], [2.051, 1.784, 24.574], [9.026, 7.728, 19.06], [5.55, 8.471, 23.034], [0.336, 10.218, 20.386], [2.054, 2.262, 18.991], [5.529, 2.218, 19.077], [5.541, 7.4, 19.247], [3.795, 4.827, 20.418], [3.767, 10.033, 20.406], [7.299, 5.891, 24.149], [3.799, 5.892, 24.148], [0.421, 4.829, 14.812], [9.049, 7.04, 24.57], [5.548, 9.846, 24.501], [5.664, 7.634, 17.199], [2.048, 4.599, 24.523], [5.551, 3.223, 23.055], [2.072, 5.943, 20.622], [9.022, 0.787, 20.28], [0.384, 8.823, 18.936], [0.299, 5.89, 24.147], [7.224, 8.866, 18.953], [3.798, 4.631, 22.569], [0.301, 0.634, 24.137], [0.456, 1.024, 18.687], [5.475, 0.74, 20.529], [9.152, 7.589, 17.113], [0.299, 4.632, 22.568], [5.549, 4.599, 24.523], [7.3, 4.633, 22.568], [2.027, 8.754, 20.926], [0.3, 2.109, 22.759], [9.053, 9.844, 24.502], [2.048, 7.04, 24.568], [2.151, 0.778, 20.491], [3.8, 7.355, 22.753], [0.299, 7.354, 22.751], [9.05, 8.47, 23.035], [10.32, 6.244, 19.436], [9.037, 3.841, 20.85], [2.052, 3.223, 23.054], [9.051, 1.783, 24.576], [7.299, 7.354, 22.751], [7.302, 2.109, 22.76], [0.662, 3.724, 18.707], [6.963, 3.635, 18.688], [0.404, 4.644, 20.474], [5.553, 1.784, 24.576], [2.051, 9.846, 24.503], [5.23, 2.233, 16.896], [9.036, 8.786, 20.893], [3.795, 9.88, 22.549], [2.555, 8.613, 15.308], [3.832, 0.843, 18.429], [6.483, 3.333, 13.973], [10.467, 8.527, 13.405], [6.877, 9.591, 16.733], [5.498, 5.914, 20.683], [0.061, 8.977, 15.824], [9.245, 5.654, 13.405], [2.407, 2.236, 16.836], [0.553, 2.559, 14.569], [9.176, 2.972, 16.735], [3.692, 8.631, 18.965], [7.966, 1.068, 13.966], [3.647, 6.832, 16.313], [4.631, 4.786, 13.027], [7.101, 0.923, 18.556], [6.665, 4.176, 16.178], [8.29, 5.505, 15.371], [10.147, 5.244, 16.936], [1.535, 6.862, 17.326]]}, "structure_after_r2SCAN": {"cell_angstrom": [10.5, 10.5, 30.0], "elements": "Si O O O O Si O Si O O O O O O O O Si O O O O Si Si O Si Si Si Si O O O O O O O O O Si O O O Si Si O O O Si O Si Si Si Si O O Si O O O O O O O Si Si O O Si Si O Si O O O O O O O Hf O O O O O O Hf Hf Hf Hf Hf Hf Hf O O Hf Hf Hf Hf Hf Hf Hf Hf Hf Hf O O O O O Hf O O O Hf O O Hf O O O O O O O O O O O O O Hf O O Hf O O O O O Hf O O O O O O O O O La O La La O La O O O La La O La O La O", "tags": "00000110011001011111111110001000100000011011111001110100100101001111111022111212111212111222212111111221221221112122111222122212221122221112211211111111111111111111", "positions_angstrom": [[9.438, 1.567, 7.559], [3.667, 6.087, 7.719], [10.252, 8.343, 5.939], [7.912, 2.169, 7.712], [0.241, 3.894, 8.84], [2.642, 10.244, 14.457], [4.561, 5.41, 14.978], [0.986, 3.529, 7.467], [6.335, 0.138, 7.474], [6.645, 5.958, 12.012], [5.227, 0.057, 11.086], [3.45, 8.221, 9.242], [4.907, 9.695, 5.582], [1.524, 2.055, 10.809], [9.073, 8.654, 8.438], [2.407, 3.132, 13.105], [1.965, 5.655, 11.149], [5.932, 10.047, 13.56], [1.584, 6.183, 9.619], [3.68, 0.587, 15.471], [2.694, 6.372, 12.328], [6.164, 7.097, 10.996], [7.568, 10.153, 13.541], [0.329, 5.108, 11.287], [0.184, 5.325, 9.625], [6.342, 1.71, 7.829], [2.511, 9.424, 8.652], [1.383, 8.343, 6.142], [10.375, 0.148, 11.433], [2.467, 2.821, 7.59], [5.47, 8.047, 7.522], [5.261, 2.635, 7.013], [6.882, 2.141, 11.662], [9.355, 0.16, 6.779], [1.267, 4.969, 6.793], [10.402, 2.577, 6.703], [9.43, 6.233, 9.179], [3.481, 10.419, 5.994], [10.253, 1.352, 8.953], [1.776, 10.257, 9.767], [5.267, 6.484, 9.767], [2.72, 5.62, 6.472], [3.453, 1.737, 16.61], [4.252, 2.387, 11.437], [5.838, 1.9, 9.34], [5.225, 8.134, 11.864], [2.686, 2.858, 11.557], [7.583, 8.795, 6.194], [6.082, 9.27, 6.658], [5.572, 1.62, 10.884], [4.883, 9.636, 12.371], [8.919, 7.685, 9.68], [2.229, 6.995, 5.708], [8.178, 9.627, 12.151], [9.071, 9.065, 6.85], [2.196, 9.582, 5.424], [2.855, 4.306, 10.824], [1.453, 8.596, 7.748], [3.56, 4.339, 5.806], [7.41, 7.762, 10.206], [3.37, 10.364, 7.634], [9.892, 8.092, 10.898], [4.518, 7.212, 8.531], [3.714, 2.834, 6.492], [8.013, 9.257, 14.77], [8.909, 3.453, 13.0], [9.782, 9.253, 12.049], [7.534, 2.618, 13.093], [1.244, 0.547, 14.384], [0.665, 0.836, 10.209], [3.437, 9.962, 13.028], [3.457, 1.497, 5.563], [-0.137, 10.305, 22.313], [3.367, 2.531, 22.521], [7.115, 6.68, 19.092], [8.691, 0.349, 16.776], [5.102, 9.104, 20.648], [6.866, 1.058, 23.902], [5.136, 3.784, 20.661], [6.862, 10.304, 22.315], [3.394, 3.763, 18.752], [3.395, 6.521, 18.541], [1.626, 3.778, 20.662], [5.114, 7.465, 24.333], [6.762, 5.052, 20.19], [3.365, 1.057, 23.9], [8.623, 1.88, 17.929], [6.849, 10.588, 20.191], [1.562, 7.785, 19.011], [1.614, 8.896, 22.797], [8.615, 3.649, 22.817], [8.613, 5.023, 24.286], [1.616, 2.208, 24.337], [8.6, 8.08, 18.857], [5.114, 8.895, 22.797], [-0.09, 10.597, 20.146], [1.64, 2.619, 18.761], [5.109, 2.584, 18.857], [5.11, 7.765, 19.014], [3.362, 5.193, 20.179], [3.348, 10.416, 20.172], [6.864, 6.315, 23.912], [3.364, 6.316, 23.911], [0.246, 5.071, 14.688], [8.614, 7.464, 24.332], [5.113, 10.27, 24.264], [5.236, 7.904, 16.966], [1.612, 5.023, 24.286], [5.115, 3.647, 22.818], [1.652, 6.321, 20.402], [8.582, 1.154, 20.042], [-0.038, 9.204, 18.686], [-0.136, 6.314, 23.91], [6.786, 9.196, 18.718], [3.362, 5.055, 22.332], [-0.135, 1.058, 23.9], [0.031, 1.409, 18.472], [5.042, 1.131, 20.317], [8.745, 7.888, 16.937], [-0.137, 5.056, 22.331], [5.114, 5.023, 24.286], [6.865, 5.057, 22.331], [1.584, 9.148, 20.684], [-0.136, 2.534, 22.522], [8.617, 10.268, 24.265], [1.613, 7.464, 24.331], [1.734, 1.162, 20.259], [3.364, 7.779, 22.516], [-0.137, 7.778, 22.514], [8.614, 8.894, 22.798], [9.918, 6.623, 19.23], [8.613, 4.232, 20.625], [1.616, 3.647, 22.817], [8.615, 2.207, 24.339], [6.864, 7.778, 22.514], [6.866, 2.533, 22.523], [0.298, 4.115, 18.467], [6.554, 3.974, 18.492], [-0.017, 5.016, 20.24], [5.117, 2.208, 24.34], [1.615, 10.27, 24.266], [4.822, 2.602, 16.691], [8.61, 9.183, 20.659], [3.36, 10.304, 22.312], [2.34, 8.853, 15.184], [3.417, 1.181, 18.205], [6.36, 3.415, 13.861], [10.28, 8.583, 13.397], [6.518, 9.815, 16.455], [5.057, 6.296, 20.439], [-0.198, 9.247, 15.786], [9.073, 5.881, 13.202], [2.026, 2.516, 16.56], [0.449, 2.815, 14.403], [8.71, 3.333, 16.59], [3.284, 8.986, 18.762], [7.951, 1.208, 13.851], [3.26, 6.955, 16.095], [4.598, 4.893, 12.868], [6.65, 1.249, 18.321], [6.459, 4.422, 16.009], [8.06, 5.785, 15.123], [9.809, 5.59, 16.73], [1.109, 7.278, 17.091]]}, "run_times": ["melt and quench of 2 cells with the learned potential PET-MAD, 64 runs (164 atoms): 2,375 to 5,383 s each on 4 vCPUs (AMD EPYC, Intel Xeon).", "r²SCAN relaxation, 128 runs (164 atoms): 133 to 978 s each on 16 vCPUs (AMD EPYC, Intel Xeon).", "HSE06 single point, 4 runs (164 atoms): 462 to 799 s each on 16 vCPUs (AMD EPYC, Intel Xeon)."]}